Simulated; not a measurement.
{"formula": "CoGaCr4S8", "space_group": "F-43m", "property": "refractive index and optical absorption", "method": {"name": "r²SCAN by independent particles, moved to HSE06's gap, without excitons, local fields, phonons or spin–orbit coupling", "program": "dft", "known_error": "We have no test on magnets, and in our tests on 54 other crystals with direct gaps over 1.2 eV, it missed the refractive index measured below the gap by 3% on average."}, "notes": ["In a magnet one shift for all transitions is crude, and those within an ion's own shell, which colour many such crystals, are missing. Its magnetic order, with its orbitals, has less symmetry than the given structure, and so adds to any difference between polarisations. Domains, or warmth, would average that part out.", "HSE06 can open a false gap in a magnetic chalcogenide, pnictide or intermetallic compound of V, Cr, Fe, Co or Ni that is really a metal, or make a real gap far too wide: in one of our tests three times the measured one.", "The onsets share the error of HSE06's gap. In our tests on 44 magnetic insulators of 3d metals, HSE06 missed the measured gap, mostly an edge of absorption, by 0.7 eV on average, and was usually too wide.", "The remaining notes are on the crystal's structure and ground state.", "r²SCAN's large moments can open a gap in a chalcogenide or pnictide of Fe, Co or Ni that is really a metal, as FeSe is, though a real gap may also be over twice as wide.", "r²SCAN can choose the wrong magnetic order, or give one to a crystal that really has none."], "caution": "Some of these results are doubtful; see the notes after them.", "structure": {"cell": {"a": 9.946}, "sites": [["Co", "4a", 0, 0, 0], ["Ga", "4c", 0.25, 0.25, 0.25], ["Cr", "16e", 0.6284, 0.6284, 0.6284], ["S", "16e", 0.3832, 0.3832, 0.3832], ["S", "16e", 0.8674, 0.8674, 0.8674]], "relaxed_in": "r²SCAN", "starting_structure": "a guess, made by putting other elements into another crystal's structure, and relaxing or resizing it with learned potentials"}, "values": {"refractive_index_at_long_wavelengths": 3.39, "electronic_permittivity": 11.5, "refractive_index_at_589_nm": 2.99, "abbe_number": null, "onset_of_direct_absorption_at_1_per_μm_eV": 0.8, "onset_above_band_gap_eV": 0.0, "onset_of_direct_absorption_at_10_per_μm_eV": 1.51, "direct_absorption_at_589_nm_per_μm": 16, "efficiency_of_an_ideal_solar_cell_0.5_μm_thick_by_direct_absorption_percent": 25.7}, "ground_state": {"method": "r²SCAN", "program": "dft", "energy_above_hull_meV_per_atom": 0, "magnetic_order": "antiferromagnetic"}, "notes_on_the_results": {"notes": ["Every transition is moved up by 0.32 eV, which makes the least direct gap 0.80 eV, as in HSE06. That is also its band gap.", "The transition across r²SCAN's least direct gap is weak: its Kane energy 2|p|²/m is 0.19 eV, as a mean over polarisations. The first transition at that point whose mean Kane energy is 1 eV or more lies 2.06 eV higher.", "The polarisations' onsets lie close together: their spread, from where one reaches 1 per μm to where all do, is 0.02 eV.", "Up to 8 eV, the mean ε₂, smoothed by 0.1 eV, has peaks of 8.2 at 1.7 eV, 6.5 at 2.5 eV and 9.9 at 4.3 eV.", "Light of 589 nm lies above the direct gap, so the index there is the real part of a complex one, which we haven't tested and which can change fast with the wavelength. The mean index doesn't rise from 656 nm to 486, where it is 3.14 and 3.08, so it has no Abbe number.", "Sunlight (AM1.5G) offers 54.5 mA/cm² above the band gap of 0.80 eV, of which a film 500 nm thick on a mirror, with no reflection at its front, absorbs 54.1. With only the radiative loss of a perfect absorber with that gap, a film's efficiency would be 25.7%.", "The order of its spins splits polarisations that the given structure makes alike, so the spread of the onsets is unsure, and the birefringence may owe something to that order.", "The remaining notes are on the crystal's structure and ground state.", "In its magnetic order, a distortion strains the crystal by up to 0.4% and shifts atoms by up to 0.06 Å, which is averaged out in the structure that is given."]}, "run_times": {"this_property": ["HSE06 single point with band energies (28 atoms, 25 k-points, bands at 4 k-points, spin-polarised): 1.7 min on 32 vCPUs (AMD EPYC).", "PBEsol+U single point, 2 runs (28 atoms, 4 k-points, spin-polarised): 11 to 13 s each on 4 vCPUs (AMD EPYC).", "PBEsol+U search for the lowest filling of the orbitals (28 atoms, 4 k-points, spin-polarised, light settings): 47 s on 4 vCPUs (AMD EPYC).", "HSE06 single point with band energies (28 atoms, 25 k-points, bands at 4 k-points, spin-polarised): 7.8 min on 32 vCPUs (AMD EPYC).", "r²SCAN single point with independent-particle optics, 2 runs (28 atoms, 108 k-points, spin-polarised): 57 s (1 k-point for the optics, 84 empty bands) and 56 min (148 empty bands, k·p interpolation between the k-points) on 16 vCPUs (AMD EPYC).", "Together these used 20 vCPU-hours."]}}